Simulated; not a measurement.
{"formula": "LiSrPuSe3", "space_group": "P2_1/m", "property": "effective masses", "method": {"name": "r²SCAN+rVV10 without spin–orbit coupling or phonons, as the bare bands' conductivity masses, averaged over each edge's carriers at 300 K", "program": "The DFT code and BoltzTraP2 26.3.1", "known_error": "We have no test on magnets or on bands as narrow as its electrons', whose masses depend strongly on the functional, and whose real carriers often hop as small polarons."}, "notes": ["A carrier's mass is the harmonic mean over directions.", "The distance to the next band is the least at one k-point, among the states within 0.1 eV of the edge.", "A density-of-states mass is that of one band with both spins which would hold as many carriers.", "The moments are held in their order, which a real crystal may have lost at 300 K. Another order, even of nearly the same energy, can halve or double a heavy mass.", "Values are capped at 50 mₑ. A heavier mass is only rough, and the interpolation's noise can make it far too light.", "In reality an actinide's 5f bands are much changed by spin–orbit coupling and by correlation, which are left out, so the figures for any edge that is made of them are only a rough guide.", "Coordinates of k are in the reciprocal axes of the conventional cell.", "The remaining notes are on the crystal's structure and ground state.", "A partly filled 5f shell has several states in r²SCAN, and a calculation can end in one that is up to 0.1 eV per atom above the lowest, with another gap and another ranking of the magnetic orders.", "r²SCAN puts the filled 5f levels of plutonium too high and the empty ones too low, so the real gap may be much wider than r²SCAN's.", "r²SCAN+rVV10 can choose the wrong magnetic order, or give one to a crystal that really has none."], "caution": "Some of these results are doubtful; see the notes after them.", "structure": {"cell": {"a": 8.655, "b": 4.213, "c": 8.989, "beta": 102.29}, "sites": [["Li", "2e", 0.0859, 0.25, 0.0854], ["Sr", "2e", 0.1836, 0.25, 0.7338], ["Pu", "2e", 0.6689, 0.25, 0.6666], ["Se", "2e", 0.1064, 0.25, 0.3674], ["Se", "2e", 0.5665, 0.25, 0.3327], ["Se", "2e", 0.7895, 0.25, 0.9925]], "relaxed_in": "r²SCAN+rVV10", "starting_structure": "a calculated one from the Alexandria database"}, "values": {"electron_mass_mₑ": 13, "electron_masses_by_direction_mₑ": {"along b": 5.2, "along a": 25, "normal to the ab plane": "over 50"}, "electron_density_of_states_mass_mₑ": 12, "effective_density_of_conduction_states_at_300_K_per_cm3": 9.8e+20, "conduction_bottom_at": "near k = (0.5, 0.46, −0.5)", "distance_to_the_next_conduction_band_of_its_spin_eV": 0.0, "distance_to_the_conduction_bottom_of_the_other_spin_eV": 0.63, "hole_mass_mₑ": 0.6, "hole_masses_by_direction_mₑ": {"along b": 0.25, "along a": 0.98, "normal to the ab plane": "over 50"}, "hole_density_of_states_mass_mₑ": 0.91, "effective_density_of_valence_states_at_300_K_per_cm3": 2.2e+19, "valence_top_at": "zone-boundary point k = (0, 0, 0.5)", "distance_to_the_next_valence_band_of_its_spin_eV": 0.31, "distance_to_the_valence_top_of_the_other_spin_eV": 1.21}, "ground_state": {"method": "r²SCAN+rVV10", "program": "dft", "energy_above_hull_meV_per_atom": 49, "magnetic_order": "ferromagnetic", "kind_of_order_is_decided_in_this_method": false}, "notes_on_the_results": {"notes": ["Electrons, whose edge lies at a point near k = (0.5, 0.46, −0.5): 5.15 mₑ along b, 24.9 along a and 460 normal to the ab plane, with a harmonic mean of 12.7. Their density-of-states mass, that of one band with both spins which would hold as many carriers as all their valleys do, is 11.5 mₑ. At the edge's own wavevector, the next band of its spin lies 0.01 eV higher. Among the states within 0.1 eV of the edge, that vertical distance falls to zero. The other spin's edge lies about 0.63 eV higher.", "Holes, whose edge lies at the zone-boundary point k = (0, 0, 0.5): 0.25 mₑ along b, 0.98 along a and 93 normal to the ab plane, with a harmonic mean of 0.60. Their density-of-states mass, that of one band with both spins which would hold as many carriers as all their valleys do, is 0.91 mₑ. At the edge's own wavevector, the next band of its spin lies 0.42 eV lower. Among the states within 0.1 eV of the edge, that vertical distance falls to about 0.31 eV. The other spin's edge lies about 1.21 eV lower.", "HSE06 puts the conduction bottom at Γ, so the electrons' masses may differ from these.", "The gap of these bands, 0.49 eV, is well under HSE06's, 1.64, so a light band's mass is probably too light.", "The remaining notes are on the crystal's structure and ground state.", "The ground state's moments on plutonium are the spins alone, without the orbital moments that spin–orbit coupling brings. The real moments on plutonium, and their order, may be quite different, or they may vanish.", "The magnetic order is undecided, since the lowest states are too close to rank with confidence."]}, "run_times": {"this_property": ["r²SCAN+rVV10 single point with band energies, 7 runs (12 atoms, 144 k-points, spin-polarised): from 2.3 min (bands at 1 k-point) to 4.2 min (bands at 291 k-points) on 16 vCPUs (Intel Xeon), summing to 23 min.", "BoltzTraP2, band interpolation and Boltzmann transport (12 atoms, 9 bands, 819 irreducible k-points): 27 s on 4 vCPUs (Intel Xeon).", "Together these used 6.3 vCPU-hours."]}}